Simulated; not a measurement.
{"formula": "YMgAl", "space_group": "Imma", "property": "electric field gradients and quadrupole couplings", "method": {"name": "r²SCAN", "program": "dft", "known_error": "In our tests on 74 crystals, 83 quadrupole couplings of various elements lay typically 10% from the measured ones, and within 25% four times in five, though small ones can be far off."}, "notes": ["The gradients are for atoms at rest. Vzz is the tensor's principal value of largest size. A coupling is the size of eQVzz/h, for the isotope's tabulated quadrupole moment Q (Stone, IAEA, INDC(NDS)-0833, 2021)."], "caution": "Some of these results are doubtful; see the notes after them.", "values": {"sites": {"Y": {"Vzz_1e21_V_per_m2": 3.65, "asymmetry": 0.74}, "Mg": {"Vzz_1e21_V_per_m2": 0.32, "asymmetry": 0.37, "isotope": "25Mg", "quadrupole_coupling_size_MHz": 1.55, "highest_NQR_line_MHz": 0.454}, "Al": {"Vzz_1e21_V_per_m2": 1.44, "asymmetry": 0.02, "Vzz_axis": "at 47° to its shortest bond (to Mg)", "isotope": "27Al", "quadrupole_coupling_size_MHz": 5.12, "highest_NQR_line_MHz": 1.54}}}, "structure": {"cell": {"a": 5.697, "b": 5.861, "c": 8.155}, "sites": [["Y", "4e", 0, 0.25, 0.6307], ["Mg", "4c", 0.25, 0.25, 0.25], ["Al", "4a", 0, 0, 0]], "relaxed_in": "r²SCAN", "starting_structure": "a calculated one from the Alexandria database"}, "ground_state": {"method": "r²SCAN", "program": "dft", "energy_above_hull_meV_per_atom": 45, "magnetic_order": "none"}, "notes_on_the_results": {"notes": ["Among the atoms of Al, Vzz lies along 2 different directions.", "By Löwdin's projections, Al's p orbital along the axis of Vzz holds 0.82 electrons, and the two across it 1.04 each on average. These counts move charge from anions to cations, so they compare only between sites with like neighbours, and to about 0.03 electron. In our tests such counts followed large changes of a gradient, but not always those of about 10%.", "At Y and Mg, a coarser mesh of k-points may change the gradient by up to a quarter, or by 0.04 × 10²¹ V/m² where it is small.", "The remaining notes are on the crystal's structure and ground state.", "The crystal lies 45 meV per atom above another structure of this formula, one from the Materials Project in space group P-62m."]}, "run_times": {"this_property": ["r²SCAN single point with electric field gradients (6 atoms, 2,800 k-points): 14 s on 16 vCPUs (Intel Xeon).", "r²SCAN single point with electric field gradients (6 atoms, 11×11×11 k-mesh): 28 s on 4 vCPUs (Intel Xeon).", "r²SCAN single point (6 atoms, 9×9×9 k-mesh): 24 s on 4 vCPUs (Intel Xeon).", "Together these used 7.2 vCPU-minutes."]}}